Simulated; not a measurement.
{"formula": "Rb3AcBr6", "space_group": "P2_1/c", "property": "Bader charges", "method": {"name": "r²SCAN+rVV10, with Bader's analysis of the density", "program": "our DFT code", "known_error": "In our tests on over 100 crystals, our DFT code's and VASP's mean charges of an element differed by 0.01 e in the median, and by about 0.3 e at most, in perchlorates, where our DFT code's match a calculation with all the electrons."}, "notes": ["A Bader charge is not an oxidation state: in a salt it's usually smaller, and in an alloy it also counts how the atoms share the space.", "Our own script averages the atoms' charges, and gives any maximum of the density on a bond between two like atoms of a non-metal or metalloid to those atoms.", "The values leave out spin–orbit coupling.", "The remaining notes are on the crystal's structure and ground state.", "The gap of a halide in r²SCAN+rVV10 is typically 25 to 35% too narrow, by our tests."], "structure": {"cell": {"a": 8.035, "b": 8.856, "c": 13.506, "beta": 121.94}, "sites": [["Rb", "2a", 0, 0, 0], ["Rb", "4e", 0.2018, 0.0885, 0.7399], ["Ac", "2d", 0.5, 0, 0.5], ["Br", "4e", 0.1354, 0.1732, 0.4431], ["Br", "4e", 0.2544, 0.7136, 0.4167], ["Br", "4e", 0.4113, 0.0698, 0.2576]], "relaxed_in": "r²SCAN+rVV10", "starting_structure": "a calculated one from the Alexandria database"}, "values": {"mean_charges_e": {"Rb": 0.85, "Ac": 2.17, "Br": -0.79}, "mean_basin_volumes_Å3": {"Rb": 29.6, "Ac": 25.4, "Br": 46.9}}, "ground_state": {"method": "r²SCAN+rVV10", "program": "our DFT code", "energy_above_hull_meV_per_atom": 60, "magnetic_order": "none"}, "notes_on_the_results": {"notes": ["The basins leave out 3% of the cell, where the density is under 0.001 electrons per bohr³."]}, "run_times": {"this_property": ["Our DFT code, r²SCAN+rVV10 single point with Bader charges (20 atoms, 60 k-points): 43 s on 16 vCPUs (Intel Xeon)."]}}